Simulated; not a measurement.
{"formula": "RbHIF7", "space_group": "P-1", "property": "band gap", "method": {"name": "HSE06, without phonons or spin–orbit coupling, but for the values that name the coupling", "program": "dft"}, "notes": ["The change that spin–orbit coupling makes to the gap is from HSE06 made self-consistent with it.", "Coordinates of k are in the reciprocal axes of the conventional cell."], "values": {"band_gap_eV": 6.47, "gap_type": "indirect, but nearly direct", "valence_top_at": "Γ", "conduction_bottom_at": "zone-boundary point k = (0.5, 0, −0.5)", "least_direct_gap_eV": 6.5, "least_direct_gap_at": "zone-boundary point k = (0.5, 0, −0.5)", "band_gap_with_spin_orbit_eV": 6.1, "least_direct_gap_with_spin_orbit_eV": 6.13}, "structure": {"cell": {"a": 5.12, "b": 7.986, "c": 8.152, "alpha": 110.05, "beta": 105.22, "gamma": 92.75}, "sites": [["Rb", "2i", 0.1573, 0.3304, 0.2337], ["H", "2i", 0.1906, 0.7081, 0.5563], ["I", "2i", 0.3086, 0.1502, 0.7447], ["F", "2i", 0.0498, 0.8382, 0.5275], ["F", "2i", 0.117, 0.3406, 0.8565], ["F", "2i", 0.2131, 0.0325, 0.8995], ["F", "2i", 0.2797, 0.611, 0.5902], ["F", "2i", 0.4001, 0.9936, 0.2865], ["F", "2i", 0.4239, 0.7247, 0.0319], ["F", "2i", 0.4972, 0.3181, 0.6775]], "relaxed_in": "r²SCAN", "starting_structure": "a guess, made by putting other elements into another crystal's structure, and relaxing or resizing it with learned potentials"}, "ground_state": {"method": "r²SCAN", "program": "dft", "energy_above_hull_meV_per_atom": 0, "band_gap_eV": 5.42, "band_gap_with_spin_orbit_eV": 5.06, "magnetic_order": "none"}, "notes_on_the_results": {"on_the_method": {"known_error": "In our tests on 19 halides to which it gave over 6 eV, HSE06 was 2 eV narrower than the measured gap on average."}}, "run_times": {"this_property": ["HSE06 single point with band energies (20 atoms, 24 k-points, bands at 4 k-points): 27 s on 16 vCPUs (Intel Xeon).", "HSE06 single point (20 atoms, 16 k-points): 7 s on 16 vCPUs (AMD EPYC).", "HSE06+SOC single point (20 atoms, 16 k-points): 43 s on 16 vCPUs (AMD EPYC).", "Together these used 21 vCPU-minutes."]}}